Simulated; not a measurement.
{"formula": "Eu2GeS4", "space_group": "P2_1", "property": "magnetic ordering temperature, exchange couplings and magnons", "method": {"name": "r²SCAN+U (U = 5.4 eV on Eu) linear response, with a classical Monte Carlo", "program": "The DFT code and UppASD 6.0.2", "known_error": "It gave 0.5 to 2.9 times the measured one, and came within a quarter for none."}, "notes": ["These values belong to the calculated collinear order, which may well not be the real one, and another order would have others.", "The spins are turned slightly, with all the electrons free to relax, and the energy is mapped on E = −Σ J e·e over pairs of unit vectors, so a positive J favours parallel spins.", "The model leaves out anisotropy, which can hold a collinear order against a small gain.", "The Curie–Weiss temperature is much rougher than an ordering temperature, and can have the wrong sign where couplings compete.", "A coupling's neighbours are the number of such pairs that an atom of its first site has, on average.", "With the same couplings, quantum spins S would have mean-field and Curie–Weiss temperatures (S + 1)/S times as large as these classical ones.", "The model leaves out the spins' dipolar energy, which matters where they order at a few kelvin.", "With a U the couplings and magnons may still be too strong. Classical spins order too low, which can hide that in the temperature.", "An element's sites are numbered as they come in the structure.", "The remaining notes are on the crystal's structure and ground state.", "r²SCAN can make the volume of a compound of divalent Eu 5% too small.", "r²SCAN puts europium's filled 4f states too high, so the real gap may be much wider than r²SCAN's.", "r²SCAN can choose the wrong magnetic order, or give one to a crystal that really has none."], "caution": "Some of these results are doubtful; see the notes after them.", "values": {"curie_temperature_K": null, "mean_field_temperature_K": null, "curie_weiss_temperature_K": 2.2, "model_keeps_the_order": false, "magnon_bandwidth_meV": null, "mean_spins_with_what_they_induce_μB": {"Eu1": 7.0, "Eu2": 7.0}, "chief_couplings": [{"pair": "Eu1–Eu2", "distance_Å": 4.0, "neighbours": 1, "J_meV": 0.78}, {"pair": "Eu1–Eu2", "distance_Å": 4.04, "neighbours": 1, "J_meV": 0.75}, {"pair": "Eu1–Eu2", "distance_Å": 6.0, "neighbours": 1, "J_meV": -0.41}, {"pair": "Eu1–Eu2", "distance_Å": 6.04, "neighbours": 1, "J_meV": -0.57}, {"pair": "Eu1–Eu2", "distance_Å": 6.07, "neighbours": 1, "J_meV": -0.47}, {"pair": "Eu1–Eu2", "distance_Å": 6.12, "neighbours": 1, "J_meV": -0.39}, {"pair": "Eu1–Eu1", "distance_Å": 4.36, "neighbours": 2, "J_meV": 0.28}, {"pair": "Eu2–Eu2", "distance_Å": 4.98, "neighbours": 2, "J_meV": 0.07}]}, "structure": {"cell": {"a": 6.646, "b": 6.793, "c": 8.025, "beta": 107.98}, "sites": [["Eu", "2a", 0.2161, 0, 0.0519], ["Eu", "2a", 0.2605, 0.9899, 0.5655], ["Ge", "2a", 0.2344, 0.53, 0.8035], ["S", "2a", 0.011, 0.2647, 0.264], ["S", "2a", 0.0302, 0.2644, 0.7487], ["S", "2a", 0.4155, 0.5763, 0.0826], ["S", "2a", 0.4298, 0.5639, 0.6256]], "relaxed_in": "r²SCAN", "starting_structure": "a calculated one from the Materials Project"}, "ground_state": {"method": "r²SCAN", "program": "dft", "energy_above_hull_meV_per_atom": 0, "magnetic_order": "ferromagnetic"}, "notes_on_the_results": {"notes": ["Europium's couplings are weak, so they can be sensitive to the PAW data, to the U, and to the orbitals on which that acts, which here are orthogonalised pseudo-atomic ones.", "In this calculation it is an insulator.", "All of one atom's couplings add up to: Eu1 +0.74, Eu2 +0.38 meV. The model fades them out between 7 and 14 Å, and each sum is of the faded ones, though the chief couplings are given whole.", "Cooled in UppASD, the model ends in another collinear order, 1.3 meV per spin below this order. That gain is 82.2% of the cooled state's energy. In that state the Eu1–Eu2 pairs at 6.04 Å that are parallel in this order have a mean cosine of −1.00, and the Eu1–Eu2 pairs at 6.07 Å that are parallel in this order have a mean cosine of −1.00.", "In a classical Monte Carlo (UppASD) the cooled state orders at 7.5 K, against 12 K in mean field. Since that state isn't the collinear order that was calculated, neither of its temperatures is given as a value. Couplings from small turns may not hold so far from the calculated order, so they suggest only that turning some spins would lower it. In one direction its order has next to no stiffness, since its layers or chains are hardly coupled or since couplings cancel, and a lone layer or chain of such spins never quite orders. So the Monte Carlo's figure is only an estimate: the temperature at which the order spreads across the finite sample that was simulated, or across one of its layers. Whether and where the real crystal orders would depend on its anisotropy and on quantum fluctuations, which are left out.", "The response is on a k-mesh of 60 points, with a smearing of 0.05 eV."]}, "run_times": {"this_property": ["r²SCAN+U single point (14 atoms, 48 k-points, spin-polarised, light settings): 45 s on 4 vCPUs (AMD EPYC).", "r²SCAN+U single point with exchange couplings (14 atoms, 60 k-points, spin-polarised): 7.0 min on 16 vCPUs (Intel Xeon).", "UppASD, classical Heisenberg Monte Carlo temperature scan with the model's ground state (4 spins and 258 couplings per cell, supercells of some thousands of spins): 7.9 min on 2 vCPUs (AMD EPYC).", "Together these used 2.2 vCPU-hours."]}}